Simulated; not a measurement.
{"formula": "TbNiGe3", "space_group": "Cmmm", "property": "relaxed structure and formation energy", "method": {"name": "r²SCAN", "program": "our DFT code", "known_error": "On compounds of trivalent lanthanides with 4f in the core in our tests, it missed measured volumes by 1.5% and five formation enthalpies by 0.1 eV per atom on average. Its competing phases and elements may have used one too. Put on one zero, their energies agreed within 0.13 meV per atom in nine of ten, but about one magnetic run in fifty ended in another state."}, "notes": ["A learned potential took the relaxation's first steps, and DFT finished it. No distortion of lower symmetry was looked for, except any that an order of spins or orbitals brings, so the crystal may be unstable against one.", "The hull is built from a list of measured and predicted phases of these elements, in the same method. Most of those were relaxed by a learned potential and then loosely by DFT, which in a few left the potential's cell as it was.", "The states at the Fermi level are averaged over about 0.1 eV.", "A label such as Ge1 counts that element's sites, in the structure's order.", "The formation energy is relative to hcp Tb (taken without spin, though weak 5d moments would lower it by about 20 meV per atom), ferromagnetic fcc Ni and diamond Ge.", "Tb is calculated as trivalent, with its 4f electrons held in the core, so their moment and levels are left out. Its PAW file is pslibrary's, regenerated with an added f projector that was set by agreement with VASP.", "Holding 4f in the core leaves false steps in formation energy from one lanthanide to the next. The energy above the hull mostly cancels these steps. A frozen 4f shell overstates the lanthanides' contraction. In our r²SCAN tests against measured cells, insulators' volumes were typically 2% too large with Pr or Nd and 1 to 2% too small with Dy to Tm, against 0.5% too large with Y, La or Lu."], "values": {"formation_energy_eV_per_atom": -0.623, "energy_above_hull_meV_per_atom": 0, "band_gap_eV": 0.0, "states_at_fermi_level_per_eV_per_atom": 0.25, "unenhanced_sommerfeld_coefficient_mJ_per_K2_per_mol_of_atoms": 0.58, "density_g_per_cm3": 8.1, "volume_Å3_per_atom": 17.86, "magnetic_order_without_4f_moments": "none", "dimensions_of_bonding": 3, "is_polar": false, "nearest_neighbours_Å": {"Ni–Ge": 2.28, "Tb–Ge": 3.06}, "neighbours": {"Tb": "10 Ge (4 at 3.06, 4 at 3.14 and 2 at 3.21 Å) and 4 Ni at 3.14 Å", "Ni": "5 Ge (1 at 2.28 and 4 at 2.33 Å) and 4 Tb at 3.14 Å", "Ge1": "2 Ni at 2.33 Å, 1 Ge at 2.46 Å and 2 Tb at 3.14 Å [4 more Ge at 2.88 Å]", "Ge2": "2 Ni at 2.33 Å, 1 Ge at 2.46 Å and 2 Tb at 3.14 Å [4 more Ge at 2.88 Å]", "Ge3": "1 Ni at 2.28 Å, 2 Ge at 2.50 Å and 6 Tb (4 at 3.06 and 2 at 3.21 Å)"}, "lowest_mixture_of_other_formulas": [{"formula": "TbNiGe2", "space_group": "Cmcm", "share_of_atoms": 0.8, "formation_energy_eV_per_atom": -0.765, "structure_is_from": "the Materials Project"}, {"formula": "Ge", "share_of_atoms": 0.2}], "energy_above_that_mixture_meV_per_atom": -11}, "structure": {"cell": {"a": 4.074, "b": 21.484, "c": 4.08}, "sites": [["Tb", "4i", 0, 0.1684, 0], ["Ni", "4j", 0, 0.39, 0.5], ["Ge", "4i", 0, 0.4428, 0], ["Ge", "4j", 0, 0.0574, 0.5], ["Ge", "4j", 0, 0.2836, 0.5]], "relaxed_in": "r²SCAN", "before_relaxation": {"source": "a calculated one from the Materials Project", "space_group": "Cmmm", "cell": {"a": 4.068, "b": 21.51, "c": 4.087}, "sites": [["Tb", "4i", 0, 0.1685, 0], ["Ni", "4j", 0, 0.3898, 0.5], ["Ge", "4i", 0, 0.4427, 0], ["Ge", "4j", 0, 0.0574, 0.5], ["Ge", "4j", 0, 0.2837, 0.5]]}}, "notes_on_the_results": {"notes": ["Learned potentials relaxed some other structures of this formula and put them higher, and DFT didn't calculate them. The nearest is in space group I4mm, and is estimated to lie about 100 meV per atom higher.", "The relaxed crystal is itself among the listed phases, one from the Materials Project, and the Materials Project or the COD lists a sample in its space group.", "No lower state came from starting with parallel or opposed spins."]}, "run_times": {"relaxation_and_ground_state": ["The learned potential PET-OMat, first guess at the structure, which DFT may not use (10 atoms): 13 s on 4 vCPUs (AMD EPYC).", "Our DFT code, r²SCAN single point, 10 runs (10 atoms): from 9 s (200 k-points, light settings) to 32 s (243 k-points, spin-polarised, light settings) on 4 vCPUs (AMD EPYC), summing to 3.2 min.", "Our DFT code, r²SCAN single point, 4 runs (20 atoms, spin-polarised, light settings): from 16 s (135 k-points) to 27 s (144 k-points) on 16 vCPUs (AMD EPYC), summing to 81 s.", "Our DFT code, r²SCAN relaxation (10 atoms, 243 k-points, 5 steps): 12 s on 16 vCPUs (AMD EPYC).", "Our DFT code, r²SCAN single point with band energies (10 atoms, 240 k-points, bands at 254 k-points): 15 s on 16 vCPUs (AMD EPYC).", "Together these used 42 vCPU-minutes."]}}